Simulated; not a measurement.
{"formula": "C8H5NO8U", "space_group": "C2/c", "property": "Bader charges", "method": {"name": "r²SCAN+rVV10, with Bader's analysis of the density", "program": "our DFT code", "known_error": "In our tests on over 100 crystals, our DFT code's and VASP's mean charges of an element differed by 0.01 e in the median, and by about 0.3 e at most, in perchlorates, where our DFT code's match a calculation with all the electrons."}, "notes": ["Sites are numbered by element in the order of the structure's list, and are given only where an element's atoms differ by 0.05 e or more.", "A Bader charge is not an oxidation state: in a salt it's usually smaller, and in an alloy it also counts how the atoms share the space.", "Our own script averages the atoms' charges, and gives any maximum of the density on a bond between two like atoms of a non-metal or metalloid to those atoms.", "The values leave out spin–orbit coupling.", "The remaining notes are on the crystal's structure and ground state.", "Where empty 5f levels set the gap, that in r²SCAN+rVV10 can be far narrower than a hybrid functional's, and we haven't tested it against measurement.", "With spin–orbit coupling a gap in r²SCAN+rVV10 is usually too narrow, so it needn't be nearer the real one than the gap without."], "structure": {"cell": {"a": 10.338, "b": 11.804, "c": 8.694, "beta": 106.49}, "sites": [["N", "4e", 0, 0.0277, 0.25], ["H", "4e", 0, 0.9405, 0.25], ["H", "8f", 0.2068, 0.0292, 0.3532], ["H", "8f", 0.215, 0.2432, 0.3531], ["U", "4e", 0, 0.6258, 0.25], ["C", "4e", 0, 0.2574, 0.25], ["C", "4e", 0, 0.3843, 0.25], ["C", "8f", 0.1183, 0.0817, 0.308], ["C", "8f", 0.1205, 0.1985, 0.3082], ["C", "8f", 0.2219, 0.1921, 0.9691], ["O", "8f", 0.0711, 0.3658, 0.5868], ["O", "8f", 0.1101, 0.4362, 0.2713], ["O", "8f", 0.1184, 0.192, 0.8509], ["O", "8f", 0.2171, 0.392, 0.9579]], "relaxed_in": "r²SCAN+rVV10", "starting_structure": "a measured one from the Crystallography Open Database"}, "values": {"mean_charges_e": {"N": -1.36, "H": 0.24, "U": 3.08, "C": 0.78, "O": -1.15}, "charges_of_unlike_sites_e": {"H1": 0.54, "H2": 0.2, "H3": 0.14, "C1": 0.0, "C2": 1.76, "C3": 0.48, "C4": 0.03, "C5": 1.74, "O1": -0.91, "O2": -1.21, "O3": -1.24, "O4": -1.23}, "mean_basin_volumes_Å3": {"N": 14.2, "H": 4.5, "U": 14.7, "C": 8.3, "O": 15.7}}, "ground_state": {"method": "r²SCAN+rVV10", "program": "our DFT code", "energy_above_hull_meV_per_atom": 162, "magnetic_order": "none"}, "notes_on_the_results": {"notes": ["The basins leave out 4% of the cell, where the density is under 0.001 electrons per bohr³.", "The remaining notes are on the crystal's structure and ground state.", "Its volume ends 6% smaller than in the measured structure from which it began. The calculation leaves out thermal and zero-point expansion."]}, "run_times": {"this_property": ["Our DFT code, r²SCAN+rVV10 single point with Bader charges (46 atoms, 100 k-points): 32 s on 16 vCPUs (AMD EPYC)."]}}